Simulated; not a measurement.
{"formula": "BaGaSbO5", "space_group": "C2/c", "property": "large polarons", "method": {"name": "r²SCAN, by Fröhlich's model and Feynman's solution of it, from the band masses, the Born charges and the vibrations at Γ", "program": "dft", "known_error": "In our tests on six simple semiconductors and halides, the electrons' coupling lay within 20% of the value that follows from measurements in five (listed by Devreese, arXiv:cond-mat/0004497) and was half of it in CuCl (whose measured phonon we took from memory), and holes, edges of d or f bands and compounds of Pb, Bi or Po weren't tested."}, "notes": ["Spin–orbit coupling is left out. Where an edge is made of the levels of Sb, other than s levels, it can change that carrier's mass severalfold, and the other values change with the mass.", "Masses are in electron masses, at the polar phonons' energy from each band edge, and α is the Fröhlich coupling. The model leaves out short-range forces, which can trap a carrier whatever its α.", "Here k is in the reciprocal vectors of the cell that is given.", "The remaining notes are on the crystal's structure and ground state.", "The gap in r²SCAN is typically 20 to 30% too narrow, by our tests."], "caution": "Some of these results are doubtful; see the notes after them.", "structure": {"cell": {"a": 7.058, "b": 9.5, "c": 7.449, "beta": 113.94}, "sites": [["Ba", "4e", 0, 0.3373, 0.25], ["Ga", "4e", 0, 0.6938, 0.25], ["Sb", "4a", 0, 0, 0], ["O", "4e", 0, 0.0626, 0.25], ["O", "8f", 0.0929, 0.1941, 0.5986], ["O", "8f", 0.2048, 0.4294, 0.9131]], "relaxed_in": "r²SCAN", "starting_structure": "a calculated one from the Alexandria database"}, "values": {"electron_frohlich_coupling": 1.8, "electron_polaron_binding_meV": 100, "electron_polaron_mass_m_e": 0.48, "hole_frohlich_coupling": 5.46, "hole_polaron_binding_meV": 329, "hole_polaron_mass_m_e": null, "mean_longitudinal_polar_phonon_meV": 54}, "ground_state": {"method": "r²SCAN", "program": "dft", "energy_above_hull_meV_per_atom": 37, "magnetic_order": "none"}, "notes_on_the_results": {"notes": ["ε∞ is 3.68 and ε₀ is 11.3, and 1/ε∞ − 1/ε₀, as a mean over directions, is 0.182. The longitudinal polar modes that screen most lie between 21 and 98 meV. One mean stands for them only roughly.", "Electrons, at Γ: the conductivity mass is 0.34, and α uses ⟨√m⟩² = 0.34. Summed over the polar modes, α is 1.80, and with a mean phonon of 54 meV the length √(ħ/2mω) is 14.4 Å. The polaron is bound by 100 meV, and its mass is 0.48.", "Holes, at a point near k = (0.33, 0, −0.12): the conductivity mass is 3.0, and α uses ⟨√m⟩² = 3.3. Summed over the polar modes, α is 5.46, and with a mean phonon of 55 meV the length √(ħ/2mω) is 4.6 Å. The polaron is bound by 329 meV, and its mass is 24. With the band's anisotropy, the coupling is taken to add to the polaron's mass as α = 6.18 would in a round band. By direction and band, the masses run from about 1.9 to 6.1 or more, so one mass stands for them only roughly. The polaron's mass counts as no value, since at so strong a coupling it rises steeply with any error in α, and the carrier may trap itself. At Γ the valence bands are within 0.04 eV of this edge, which a parabola with that conductivity mass wouldn't be, so the holes' values are rough.", "The lowest vibration at Γ, at 7 cm⁻¹, is too near zero to tell whether the crystal would distort."]}, "run_times": {"this_property": ["r²SCAN DFPT Γ-point phonons, permittivity and Born charges with their ground state (16 atoms, 84 k-points, further k-points of its own for the field's response): 80 s on 16 vCPUs (Intel Xeon).", "r²SCAN single point with band energies, 2 runs (16 atoms, 45 k-points): 12 s (bands at 197 k-points) and 13 s (bands at 105 k-points) on 16 vCPUs (Intel Xeon).", "r²SCAN single point with band energies (16 atoms, 45 k-points, bands at 1 k-point): 25 s on 4 vCPUs (Intel Xeon).", "Together these used 30 vCPU-minutes."]}}